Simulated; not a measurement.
{"series": "Capture at the (+3/+2) level of defects on a site of O in wurtzite ZnO", "what_changes": "the atom that is put in", "about": "These values are gathered from the members' own records, and the series may have further members that aren't given here. A pair of members is compared in the methods that have both. The methods disagree on it if two put it in opposite orders, each by more than any stated margin, and it's otherwise too close to tell if one is within that margin. Signs are counted likewise. A percentage is null where the mean size is within the margin. Agreement between methods doesn't show that they're right.", "quantities": [{"quantity": "the level above the valence band, in eV", "methods_and_checks": ["DFT, in supercells of 120 to 224 sites, with the screened hybrid HSE06, r²SCAN with 1/ε∞ of exact exchange (DD-r²SCAN), the middle-range hybrid HISS and plain r²SCAN. Each has its own band edges and its own curves, along the line between the two charges' minima. A small v is a vacancy. HSE06's levels passed their lab check, missing 55 measured ones, mostly in Si, Ge and GaN, by 0.13 eV on average (10% of the gap), while HISS's and r²SCAN's failed it. HSE06's differences within a host missed by 0.14 eV, nearly their own mean size, its only three in oxides were about 0.4 eV too shallow, and no gate oxide or silicon nitride was checked."], "members": [{"member": "C_O", "note": "+3 is never the stable charge. Its own record has further notes.", "HSE06": 0.96, "DD-r²SCAN": 1.47, "HISS": 1.53, "r²SCAN": 0.08}, {"member": "N_O", "note": "+2 is never the stable charge. It's outside the gap in r²SCAN.", "HSE06": 0.72, "DD-r²SCAN": 1.3, "HISS": 1.32, "r²SCAN": -0.11}, {"member": "As_O", "note": "+2 is never the stable charge. Its own record has further notes. In As_O(+3), As has left its site. The search for starts, in HSE06 or r²SCAN, met a state well under its own lowest As_O(+3), at this charge or another, in which the host had rearranged further or another defect had formed. That state wasn't taken as a start.", "HSE06": 1.29, "DD-r²SCAN": 1.63, "HISS": 1.82}]}, {"quantity": "the mean of the two charges' relaxation energies, in eV", "methods_and_checks": ["DFT, in supercells of 120 to 224 sites, with the screened hybrid HSE06, r²SCAN with 1/ε∞ of exact exchange (DD-r²SCAN), the middle-range hybrid HISS and plain r²SCAN. Each has its own band edges and its own curves, along the line between the two charges' minima. A small v is a vacancy. These missed their lab check: 20 in HSE06, mostly in GaN, were too large by 0.17 eV on average (53% of their mean), as an offset and not a factor, though changes within a host were good to 28%."], "members": [{"member": "C_O", "note": "+3 is never the stable charge. Its own record has further notes.", "HSE06": 0.99, "DD-r²SCAN": 1.06, "HISS": 1.15, "r²SCAN": 0.8}, {"member": "N_O", "note": "+2 is never the stable charge. r²SCAN's rests on an extended curve.", "HSE06": 1.27, "DD-r²SCAN": 1.35, "HISS": 1.44, "r²SCAN": 0.98}, {"member": "As_O", "note": "+2 is never the stable charge. Its own record has further notes. In As_O(+3), As has left its site. HSE06's, DD-r²SCAN's, HISS's and r²SCAN's rest on an extended curve.", "HSE06": 1.85, "DD-r²SCAN": 1.95, "HISS": 2.09, "r²SCAN": 1.49}], "agreement": {"margin": 0.03, "all methods": {"on_each_member's_sign": {"agree": 3, "disagree": 0}, "on_each_pair's_order": {"agree": 3, "disagree": 0}}, "DD-r²SCAN against HSE06": {"on_each_member's_sign": {"agree": 3, "disagree": 0}, "on_each_pair's_order": {"agree": 3, "disagree": 0}, "mean_difference": 0.0833, "mean_absolute_difference_as_percent_of_the_mean_size": 6.1, "mean_absolute_difference_in_changes_between_members_as_percent_of_their_mean_size": 3.5}, "HISS against HSE06": {"on_each_member's_sign": {"agree": 3, "disagree": 0}, "on_each_pair's_order": {"agree": 3, "disagree": 0}, "mean_absolute_difference_as_percent_of_the_mean_size": 13.9, "mean_absolute_difference_in_changes_between_members_as_percent_of_their_mean_size": 9.3}, "r²SCAN against HSE06": {"on_each_member's_sign": {"agree": 3, "disagree": 0}, "on_each_pair's_order": {"agree": 3, "disagree": 0}, "mean_difference": -0.28, "mean_absolute_difference_as_percent_of_the_mean_size": 20.4, "mean_absolute_difference_in_changes_between_members_as_percent_of_their_mean_size": 19.8}}}, {"quantity": "the classical barrier to capturing an electron, in eV, where the level is in the gap and the curves give one under 2.5", "methods_and_checks": ["DFT, in supercells of 120 to 224 sites, with the screened hybrid HSE06, r²SCAN with 1/ε∞ of exact exchange (DD-r²SCAN), the middle-range hybrid HISS and plain r²SCAN. Each has its own band edges and its own curves, along the line between the two charges' minima. A small v is a vacancy. These missed their lab check: half of 16 in HSE06 were 0.12 to 2.3 eV where the measured activation energy is under 0.09, so a high one doesn't show that the real capture is slow."], "members": [{"member": "C_O", "note": "+3 is never the stable charge. Its own record has further notes. HSE06's, DD-r²SCAN's and r²SCAN's rest on an extended curve.", "r²SCAN": 0.04}, {"member": "N_O", "note": "+2 is never the stable charge. HSE06's, DD-r²SCAN's and HISS's rest on an extended curve.", "HSE06": 0.04, "DD-r²SCAN": 0.07, "HISS": 0.07}, {"member": "As_O", "note": "+2 is never the stable charge. Its own record has further notes. In As_O(+3), As has left its site. HSE06's, DD-r²SCAN's, HISS's and r²SCAN's rest on an extended curve.", "DD-r²SCAN": 0.03, "HISS": 0.09}]}, {"quantity": "the classical barrier to capturing a hole, in eV, where the level is in the gap and the curves give one under 2.5", "methods_and_checks": ["DFT, in supercells of 120 to 224 sites, with the screened hybrid HSE06, r²SCAN with 1/ε∞ of exact exchange (DD-r²SCAN), the middle-range hybrid HISS and plain r²SCAN. Each has its own band edges and its own curves, along the line between the two charges' minima. A small v is a vacancy. These missed their lab check: half of 16 in HSE06 were 0.12 to 2.3 eV where the measured activation energy is under 0.09, so a high one doesn't show that the real capture is slow."], "members": [{"member": "C_O", "note": "+3 is never the stable charge. Its own record has further notes.", "HSE06": 0.0, "DD-r²SCAN": 0.06, "HISS": 0.05}, {"member": "N_O", "note": "+2 is never the stable charge.", "HSE06": 0.05, "DD-r²SCAN": 0.0, "HISS": 0.0}, {"member": "As_O", "note": "+2 is never the stable charge. Its own record has further notes. In As_O(+3), As has left its site.", "HISS": 0.07}]}]}